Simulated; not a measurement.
{"material": "amorphous Si₇₀N₃₀ at 2.320 g/cm³", "nominal_atomic_percent": {"N": 30.0, "Si": 70.0}, "how_its_cells_were_made": "Learned potentials (NEPs) cooled 6 melts of about 100 atoms (starting temperature 2900 to 3300 K) at 5.1 to 5.8 K/ps, at the stated density. Of several coolings of each, the amorphous one of lowest energy was annealed by the learned potential PET-MAD. The amorphous ones were 6 from NEP89. VASP, in r²SCAN+rVV10 without spin, then relaxed each glass's atoms at 0 K. Springs hindered gas molecules from forming while it was hot. The density is an input. So fast a quench leaves far more dangling bonds than a real film has, and the composition may really crystallise or unmix.", "cells": 6, "density": {"method": "It's an input.", "g_per_cm3": 2.32}, "pressure": {"method": "The static pressure at that density, in r²SCAN+rVV10 by our DFT code.", "known_error": "It was within 1.5 GPa of VASP's in 19 films. It depends on the quench, and isn't a prediction of a deposited film's stress.", "gpa": -4.5}, "thermal_conductivity": {"method": "Calculated by the harmonic theory of Allen and Feldman, in r²SCAN+rVV10 without spin, by our plane-wave PAW DFT code. That relaxed each cell's atoms again at its volume, to 0.003 eV/Å, and found its force constants by perturbation theory, at 500 eV and the k-point (¼, ¼, ¼). They were interpolated to 4×4×4 wavevectors, with the long-ranged forces of the Born charges. Those forces are left out in cells 1, 3, 5 and 6, and the levels there are smeared by 0.05 eV. A mode's diffusivity sums its couplings to the others by the heat flux, and we gave that sum's delta function a Gaussian's standard deviation of 1.3 meV, which is four spacings of the lower half of the modes. The modes have Bose–Einstein statistics, and the structure is frozen at every temperature. Anharmonicity, the long free paths of sound waves, any electrons' heat and a film's interfaces are left out.", "known_error": "It failed its check, and can read far too low. For 17 films of silicon nitride, silicon and carbon at room temperature, it gave a median 0.7 of the measured value, and 0.4 to 1.0 for eight in ten. It told them apart no better than one constant does. Hydrogenated silicon came out at a third of the measured value, and a bulk diamond-like carbon at under a tenth. Three carbon films read 0.8 to 1.5 at room temperature, and 0.4 to 0.9 at 100 K.", "numerical_tests": "In tests on ten networks' cells, more k-points moved the value at 300 K by 1% or less, and the Born charges' forces by up to 3%. Twice the atoms raised silicon's by 11%. VASP's force constants, with our own sum, agreed within about 1% in one cell.", "cautions": ["Some of these results are doubtful; see the notes after them."], "at_300_k_w_per_m_k": 0.78, "its_standard_error_over_the_cells": 0.01, "by_cell_at_300_k_w_per_m_k": {"1": 0.793, "2": 0.834, "3": 0.757, "4": 0.772, "5": 0.771, "6": 0.751}, "thermal_diffusivity_at_300_k_mm2_per_s": 0.461, "by_temperature_w_per_m_k": {"100 K": 0.403, "150 K": 0.568, "200 K": 0.671, "250 K": 0.736, "300 K": 0.78, "400 K": 0.83, "500 K": 0.858, "600 K": 0.874}, "notes_on_the_results": {"cautions": ["In every cell, halving or doubling the Gaussian changes the value at 100 K by 10 to 18%.", "Cell 1: Its response to a field was very uneven, or off by over 10% by the program's estimate, so it was run again without the field."]}}, "minimum_thermal_conductivity": {"method": "Cahill and Pohl's formula, for comparison, with the speeds of sound from Voigt's averages of VASP's r²SCAN+rVV10 elastic constants. For those a learned potential proposed how the ions follow a strain.", "known_error": "For 17 films, the value at 300 K was a median 0.75 of the measured one, and 0.55 to 1.5 for eight in ten. It told them apart no better than one constant does.", "longitudinal_and_transverse_speeds_km_per_s": [7.99, 4.83], "at_300_k_w_per_m_k": 1.2, "at_high_temperature_w_per_m_k": 1.5}, "thermodynamics": {"method": "Our harmonic sums over the same r²SCAN+rVV10 modes of our DFT code, at constant volume.", "known_error": "They weren't checked against measurements. They leave out anharmonicity, expansion, the glass transition and the configurational entropy.", "heat_capacity_j_per_g_k": {"100 K": 0.246, "150 K": 0.414, "200 K": 0.548, "250 K": 0.65, "300 K": 0.728, "400 K": 0.833, "500 K": 0.896, "600 K": 0.935}, "vibrational_entropy_at_300_k_j_per_k_and_mole_of_atoms": 15.7, "zero_point_energy_mev_per_atom": 81.3}, "vibrations": {"method": "Our sums over the same harmonic r²SCAN+rVV10 modes and Allen–Feldman diffusivities of our DFT code, with the cells pooled. A participation ratio is 1 where all atoms share a mode's energy equally.", "known_error": "They weren't checked against measurements. In four cells of various glasses, VASP's wavenumbers agreed within about 5 cm⁻¹ (root mean square). So small a cell describes the lowest band poorly, and overstates a localised mode's participation ratio.", "columns": ["per cent of the modes", "their mean diffusivity in mm²/s", "per cent of the conductivity at 300 K", "their mean participation ratio at Γ", "per cent of the infrared intensity at Γ, by the Born charges of cells 2 and 4"], "by_wavenumber_per_cm": {"0 to 100": [2.6, 1.906, 15.1, 0.23, 0.1], "100 to 200": [16.4, 0.645, 31.5, 0.41, 1.0], "200 to 300": [15.2, 0.579, 24.3, 0.49, 1.4], "300 to 400": [17.8, 0.404, 17.8, 0.46, 2.9], "400 to 500": [17.2, 0.202, 7.6, 0.35, 6.4], "500 to 600": [7.4, 0.151, 2.0, 0.23, 3.9], "600 to 700": [4.7, 0.085, 0.6, 0.17, 5.6], "700 to 800": [5.9, 0.059, 0.4, 0.1, 26.9], "800 to 900": [6.8, 0.084, 0.5, 0.12, 33.9], "900 to 1000": [4.4, 0.067, 0.2, 0.09, 15.0], "1000 to 1100": [1.3, 0.034, 0.0, 0.05, 2.7], "1100 to 1200": [0.3, 0.001, 0.0, 0.02, 0.1], "1200 to 1300": [0.1, 0.0, 0.0, 0.02, 0.0]}}, "notes_on_the_results": {"remarks": ["The cells that count have small voids, as 2% of their volume lies over 2.5 Å from any atom."]}, "run_times": ["r²SCAN+rVV10 relaxation, perturbation theory with a field and Allen–Feldman sums in our DFT code, 3 runs (100 atoms): 784 to 882 s each on 16 vCPUs (AMD EPYC).", "r²SCAN+rVV10 relaxation, perturbation theory and Allen–Feldman sums in our DFT code, 4 runs (100 atoms): 604 to 706 s each on 16 vCPUs (AMD EPYC)."]}